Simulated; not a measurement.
{"formula": "Cs3AlGe2O7", "space_group": "C2/c", "property": "large polarons", "method": {"name": "r²SCAN, by Fröhlich's model and Feynman's solution of it, from the band masses, the Born charges and the vibrations at Γ", "program": "dft", "known_error": "In our tests on six simple semiconductors and halides, the electrons' coupling lay within 20% of the value that follows from measurements in five (listed by Devreese, arXiv:cond-mat/0004497) and was half of it in CuCl (whose measured phonon we took from memory), and holes, edges of d or f bands and compounds of Pb, Bi or Po weren't tested."}, "notes": ["Masses are in electron masses, at the polar phonons' energy from each band edge, and α is the Fröhlich coupling. The model leaves out short-range forces, which can trap a carrier whatever its α.", "Here k is in the reciprocal vectors of the cell that is given.", "The remaining notes are on the crystal's structure and ground state.", "The gap in r²SCAN is typically 20 to 30% too narrow, by our tests."], "structure": {"cell": {"a": 9.684, "b": 17.272, "c": 7.657, "beta": 126.72}, "sites": [["Cs", "4e", 0, 0.0125, 0.25], ["Cs", "8f", 0.2112, 0.1956, 0.7307], ["Al", "4e", 0, 0.4415, 0.25], ["Ge", "8f", 0.1618, 0.4009, 0.7388], ["O", "4e", 0, 0.6444, 0.25], ["O", "8f", 0.1005, 0.3788, 0.476], ["O", "8f", 0.1403, 0.1361, 0.0607], ["O", "8f", 0.158, 0.4979, 0.2661]], "relaxed_in": "r²SCAN", "starting_structure": "a measured one from the Crystallography Open Database"}, "values": {"electron_frohlich_coupling": 3.37, "electron_polaron_binding_meV": 116, "electron_polaron_mass_m_e": 0.9, "hole_frohlich_coupling": null, "hole_polaron_binding_meV": null, "hole_polaron_mass_m_e": null, "mean_longitudinal_polar_phonon_meV": 33}, "ground_state": {"method": "r²SCAN", "program": "dft", "energy_above_hull_meV_per_atom": 0, "magnetic_order": "none"}, "notes_on_the_results": {"notes": ["ε∞ is 2.71 and ε₀ is 7.35, and 1/ε∞ − 1/ε₀, as a mean over directions, is 0.232. The longitudinal polar modes that screen most lie between 13 and 110 meV. One mean stands for them only roughly.", "Electrons, at Γ: the conductivity mass is 0.43, and α uses ⟨√m⟩² = 0.42. Summed over the polar modes, α is 3.37, and with a mean phonon of 33 meV the length √(ħ/2mω) is 16.6 Å. The polaron is bound by 116 meV, and its mass is 0.90.", "Holes, at the zone-boundary point k = (0.5, 0.5, −0.5): the conductivity mass is 12, and α uses ⟨√m⟩² = 13. Summed over the polar modes, α is 18.92, and with a mean phonon of 33 meV the length √(ħ/2mω) is 3.0 Å. The polaron is bound by 1340 meV, and its mass is 44000. With the band's anisotropy, the coupling adds to the polaron's mass, to first order, as α = 25.89 would in a round band. By direction and band, the masses run from about 3.8 to 78 or more, so one mass stands for them only roughly. The polaron's binding and mass are unsure, since so strongly coupled a carrier may well trap itself and hop, which a large polaron's model doesn't describe. Many carriers would lie further from the edge than the band was followed, so the conductivity mass and the polaron's mass are rough. None of these numbers for the holes counts as a value, since in some directions their band turns back short of the energy at which its mass is fitted, so that the fitted masses jump from one direction to the next, and since in r²SCAN another valley at a point near k = (0.21, 0.08, −0.25), or a flat stretch of the band, lies within 0.05 eV of their edge, and the model leaves that out.", "Each band within 0.12 eV of an edge is calculated out to 0.4 Å⁻¹ from it, and interpolated smoothly between the calculated directions. The conductivity mass is from the carriers' mean squared speed in those bands, by Boltzmann's weights. Their kT is set to two fifths of the phonons' energy, so that a parabolic band's current would be carried at that energy.", "For the coupling and the range of masses, a band is taken as a parabola in each direction, which understates α and the polaron's mass where it flattens further out. Where it doesn't reach the phonons' energy, the parabola is fitted where it comes nearest to that, and is rough. In the coupling, a split-off band counts by its Boltzmann factor at 300 K, or is left out if it's over 0.04 eV away and flat in some direction. A polaron's mass is the conductivity mass times the factor that Feynman's whole solution gives for the ellipsoid that best fits its band."]}, "run_times": {"this_property": ["r²SCAN DFPT Γ-point phonons, permittivity and Born charges with their ground state (26 atoms, 3×3×3 k-mesh, further k-points of its own for the field's response): 87 s on 16 vCPUs (AMD EPYC).", "r²SCAN single point with band energies, 4 runs (26 atoms, 3×3×3 k-mesh): from 12 s (bands at 22 k-points) to 23 s (bands at 105 k-points) on 16 vCPUs (AMD EPYC), summing to 68 s.", "Together these used 41 vCPU-minutes."]}}